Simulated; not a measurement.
{"material": "amorphous Hf₆₃Ta₁₉Y₁₂Si₆ oxide", "family": "amorphous high-κ oxides", "design": {"base": "Hf", "second": "Si", "second_percent": 6, "third": "Ta", "third_percent": 19, "fourth": "Y", "fourth_percent": 12, "nitrogen": 0}, "nominal_atomic_percent": {"Hf": 20.76, "O": 67.05, "Si": 1.98, "Ta": 6.26, "Y": 3.95}, "method": "One cell of this glass, which learned potentials quenched from the melt and DFT then relaxed. One cell's values scatter about the glass's. Springs kept the hot anions from pairing. So fast a quench leaves more disorder than a real glass has, and the composition may really crystallise or unmix. VASP then calculated the cells in r²SCAN+rVV10 at one k-point, without spin. A learned potential proposes how the ions follow a strain or a field, and directions in which it slides are pinned. That can leave one cell's modulus a fifth too high. The moduli are Voigt's averages, an upper bound. Neighbours are counted within 1.32 times the cation's usual distance to its three nearest anions, and their means are over the cations. The mean bond length averages each kind of bond's median. The formation energy is from the elements' crystals and molecules, with no correction. The electrons' responses are plain r²SCAN's. The spectrum is of independent electrons on a finer mesh, with the empty bands raised by HSE06's shift. Tauc's line is fitted where α is 30,000 to 200,000 per cm, and no gap is given where it ends well below the cells' lowest transitions. The index is at 633 nm, from ε∞ in a finite field, with that spectrum's dispersion.", "check_against_measurements": {"summary": "Against measurements on dense films and bulk glasses of oxides and oxynitrides, this method's mean error, and its root-mean-square error in a change, were: density 1% low and 5% (45 cases); Young's modulus 18% low and 21% (29 cases); index 1% high and 3% (34 cases); dielectric constant κ 3% low and 37% (76 cases); Tauc gap 13% low and 23% (31 cases, and 1 with no value). Over amorphous materials of all sorts, they were 1% high and 2% for 50 bond lengths, and 1% high and 13% for 53 coordination numbers. No formation energy or thermal conductivity was compared.", "properties": {"density": {"bar": "met", "least_change_taken_as_resolved": "12%"}, "Young's modulus": {"bar": "missed, with an error in a change of 21% (23% among films), against a bar of 11% and 64% for predicting no change", "least_change_taken_as_resolved": "26%"}, "refractive index": {"bar": "missed, with an error in a change of 4.1% among films, against a bar of 3.5% and 19% for predicting no change", "least_change_taken_as_resolved": "7%"}, "dielectric constant κ": {"bar": "missed, with an error in a change of 37% (45% among films), against a bar of 15% and 90% for predicting no change", "least_change_taken_as_resolved": "57%"}, "Tauc gap": {"bar": "missed, with an error in a change of 23%, against a bar of 9% and 39% for predicting no change", "least_change_taken_as_resolved": "26%"}, "mean bond length": {"bar": "missed, with an error in a change of 2.7% among films, against a bar of 2% and 22% for predicting no change", "least_change_taken_as_resolved": "4%"}, "mean coordination number": {"bar": "missed, with an error in a change of 13% (15% among films), against a bar of 10% and 69% for predicting no change", "least_change_taken_as_resolved": "17%"}}}, "atoms_in_the_cell": {"Hf": 21, "O": 67, "Si": 2, "Ta": 6, "Y": 4}, "density_g_per_cm3": 8.52, "youngs_modulus_gpa": 114.444, "mean_coordination": 6.242, "mean_bond_length_angstrom": 2.097, "formation_energy_ev_per_atom": -3.558, "static_dielectric_constant": 18.371, "refractive_index": 2.085, "tauc_gap_ev": 5.132, "bulk_modulus_gpa": 114.394, "shear_modulus_gpa": 42.919, "electronic_dielectric_constant": 4.213, "hse06_gap_between_levels_at_gamma_ev": 5.329, "failures": [], "structure_from_the_learned_potential": {"cubic_cell_side_angstrom": 10.75, "positions_angstrom": {"Hf": [[8.401, 10.457, 3.995], [7.554, 7.177, 8.287], [0.631, 1.831, 5.67], [5.819, 8.263, 4.738], [5.577, 2.313, 8.576], [4.03, 3.459, 0.427], [1.043, 2.586, 1.292], [8.803, 7.185, 5.003], [3.407, 6.773, 3.104], [3.585, 3.048, 3.738], [3.754, 0.362, 6.11], [6.228, 5.328, 2.68], [2.786, 4.095, 7.338], [9.45, 1.645, 9.187], [0.19, 4.582, 4.194], [0.417, 7.293, 2.549], [2.011, 0.998, 8.898], [7.949, 4.536, 10.329], [6.382, 8.704, 1.633], [10.094, 9.155, 8.286], [0.617, 9.329, 5.049]], "O": [[7.194, 7.002, 3.586], [1.625, 6.052, 3.834], [3.644, 4.029, 5.461], [5.244, 0.105, 8.694], [7.548, 1.466, 8.512], [4.404, 9.696, 1.464], [5.505, 6.947, 8.175], [9.79, 8.63, 3.824], [7.511, 1.69, 3.171], [2.188, 7.008, 1.486], [2.94, 0.043, 10.375], [6.244, 3.739, 9.903], [10.108, 8.371, 6.446], [9.754, 5.512, 5.942], [4.759, 4.017, 7.769], [1.014, 7.944, 8.641], [5.647, 3.17, 1.859], [4.105, 8.585, 3.681], [9.629, 2.991, 4.724], [1.0, 4.807, 8.491], [5.204, 1.67, 10.739], [2.992, 6.164, 7.465], [1.503, 8.843, 3.301], [7.408, 3.6, 6.615], [1.601, 2.734, 4.042], [9.549, 3.652, 9.398], [7.717, 9.078, 5.384], [10.718, 3.795, 2.336], [8.066, 9.14, 8.096], [0.662, 1.924, 10.097], [2.057, 8.238, 5.971], [10.605, 8.781, 1.002], [0.95, 3.978, 6.127], [6.973, 6.363, 10.101], [10.162, 0.282, 5.019], [8.666, 5.527, 8.32], [5.266, 6.928, 1.534], [5.029, 9.528, 6.133], [2.057, 4.08, 0.439], [3.396, 7.818, 9.628], [9.337, 7.713, 9.546], [8.162, 8.007, 1.169], [4.092, 1.15, 4.165], [1.908, 0.175, 5.085], [3.369, 2.611, 9.248], [0.8, 0.468, 1.631], [2.814, 10.071, 7.741], [9.058, 10.68, 2.105], [6.502, 4.06, 4.259], [4.924, 6.373, 4.524], [7.701, 4.889, 1.507], [8.327, 2.345, 0.333], [10.391, 6.378, 0.739], [10.078, 2.481, 7.302], [7.683, 0.997, 5.511], [9.723, 10.588, 10.276], [6.646, 10.714, 0.866], [5.202, 1.577, 6.685], [4.043, 4.798, 2.577], [9.797, 6.118, 3.506], [6.553, 9.677, 3.345], [3.016, 2.171, 1.816], [0.157, 0.231, 8.034], [7.186, 6.795, 6.281], [5.804, 8.744, 10.319], [2.296, 1.897, 6.999], [4.041, 5.353, 10.372]], "Si": [[9.487, 7.676, 0.375], [10.24, 10.413, 1.075]], "Ta": [[5.043, 6.917, 10.031], [6.919, 1.775, 1.387], [2.625, 8.032, 7.722], [7.79, 2.799, 5.013], [10.152, 4.418, 7.568], [4.8, 10.508, 10.5]], "Y": [[5.682, 5.085, 6.182], [1.753, 6.076, 10.316], [2.887, 10.507, 2.742], [6.806, 10.551, 7.09]]}}, "structure_relaxed_by_dft": {"cubic_cell_side_angstrom": 10.718, "positions_angstrom": {"Hf": [[8.368, 10.441, 3.976], [7.538, 7.163, 8.261], [0.626, 1.817, 5.654], [5.798, 8.245, 4.747], [5.582, 2.314, 8.546], [4.004, 3.44, 0.424], [1.024, 2.576, 1.3], [8.772, 7.176, 4.98], [3.364, 6.774, 3.111], [3.591, 3.036, 3.709], [3.747, 0.377, 6.092], [6.17, 5.317, 2.691], [2.764, 4.09, 7.295], [9.435, 1.638, 9.15], [0.163, 4.561, 4.177], [0.388, 7.262, 2.535], [2.027, 0.99, 8.892], [7.949, 4.532, 10.319], [6.363, 8.671, 1.666], [10.098, 9.122, 8.245], [0.617, 9.304, 5.018]], "O": [[7.14, 7.036, 3.53], [1.588, 6.035, 3.822], [3.642, 4.007, 5.44], [5.209, 0.112, 8.657], [7.528, 1.446, 8.495], [4.406, 9.633, 1.453], [5.499, 6.914, 8.154], [9.76, 8.61, 3.788], [7.49, 1.708, 3.179], [2.173, 6.99, 1.48], [2.935, 0.035, 10.378], [6.242, 3.723, 9.895], [10.083, 8.323, 6.398], [9.71, 5.498, 5.921], [4.723, 3.999, 7.771], [1.045, 7.918, 8.581], [5.593, 3.154, 1.886], [4.106, 8.579, 3.671], [9.582, 2.981, 4.731], [1.018, 4.813, 8.458], [5.216, 1.663, 0.001], [3.023, 6.147, 7.388], [1.515, 8.799, 3.282], [7.341, 3.571, 6.649], [1.593, 2.734, 4.019], [9.545, 3.648, 9.369], [7.698, 9.055, 5.369], [10.642, 3.781, 2.325], [8.076, 9.115, 8.064], [0.659, 1.911, 10.073], [2.073, 8.231, 5.934], [10.584, 8.742, 0.984], [0.935, 3.957, 6.106], [6.968, 6.345, 10.081], [10.128, 0.282, 4.988], [8.627, 5.502, 8.289], [5.234, 6.896, 1.509], [4.988, 9.478, 6.159], [2.033, 4.069, 0.45], [3.403, 7.799, 9.597], [9.338, 7.667, 9.49], [8.145, 7.996, 1.147], [4.086, 1.138, 4.154], [1.903, 0.178, 5.076], [3.373, 2.576, 9.256], [0.792, 0.459, 1.632], [2.801, 10.054, 7.726], [9.018, 10.658, 2.081], [6.471, 4.066, 4.27], [4.905, 6.357, 4.501], [7.647, 4.852, 1.523], [8.344, 2.335, 0.335], [10.344, 6.333, 0.728], [10.039, 2.475, 7.275], [7.662, 0.981, 5.51], [9.715, 10.538, 10.22], [6.634, 10.685, 0.886], [5.211, 1.579, 6.65], [4.001, 4.8, 2.582], [9.733, 6.096, 3.488], [6.519, 9.682, 3.356], [3.0, 2.151, 1.811], [0.167, 0.237, 7.983], [7.158, 6.786, 6.246], [5.822, 8.716, 10.294], [2.303, 1.899, 6.984], [4.021, 5.325, 10.334]], "Si": [[9.458, 7.643, 0.351], [10.208, 10.372, 1.06]], "Ta": [[5.038, 6.89, 10.033], [6.91, 1.785, 1.379], [2.676, 8.022, 7.678], [7.74, 2.788, 5.025], [10.126, 4.411, 7.547], [4.811, 10.473, 10.475]], "Y": [[5.639, 5.091, 6.197], [1.754, 6.066, 10.281], [2.886, 10.475, 2.708], [6.789, 10.505, 7.085]]}}, "run_times": ["melt and quench on the learned potential PET-MAD-S 1.6, 6 runs (97 to 101 atoms): 3,354 to 7,542 s each on 4 vCPUs (AMD EPYC, Intel Xeon).", "r²SCAN+rVV10 relaxation in VASP, 6 runs (97 to 101 atoms): 264 to 812 s each on 16 vCPUs (AMD EPYC, Intel Xeon).", "r²SCAN response to a field in VASP, 4 runs (97 to 100 atoms): 1,004 to 2,173 s each on 16 vCPUs (AMD EPYC, Intel Xeon).", "r²SCAN+rVV10 force constants in VASP, 4 runs (97 to 100 atoms): 478 to 629 s each on 16 vCPUs (AMD EPYC, Intel Xeon).", "r²SCAN+rVV10 elastic constants in VASP, 6 runs (97 to 101 atoms): 751 to 1,479 s each on 16 vCPUs (AMD EPYC, Intel Xeon).", "HSE06 levels in VASP, 4 runs (97 to 100 atoms): 195 to 330 s each on 16 vCPUs (AMD EPYC, Intel Xeon).", "r²SCAN optical spectrum in VASP, 4 runs (97 to 100 atoms): 478 to 1,005 s each on 16 vCPUs (AMD EPYC, Intel Xeon)."]}